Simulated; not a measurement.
{"formula": "NaSc(HPO4)2", "space_group": "Cc", "property": "surface energy and band edges", "of": {"face": "(0 2 1)", "terminations": ["NaO2 (out of NaP2O3), with Na at 0.38 Å, H at 0.64 Å, H at 0.74 Å, O at 0.96 Å, 2 O at 1.13 Å, P2O at 1.28 Å, H (out of HO2) at 1.41 Å and H2O2 at 1.64 Å beneath it as cut", "2 O (out of HO2), with P2O (out of NaP2O3) at 1.48 Å and 2 O at 1.76 Å beneath it as cut"]}, "method": {"name": "r²SCAN on a slab", "program": "dft"}, "notes": ["The cut isn't flat, but goes round some atoms.", "The slab's two sides differ, so its energy and stress are their means, and any pair of numbers is in the order of the terminations.", "The slab is bare and stoichiometric. A learned potential (PET-OMat) chose its cut.", "The remaining notes are on the crystal's structure and ground state.", "The gap in r²SCAN is typically 20 to 30% too narrow, by our tests."], "caution": "Some of these results are doubtful; see the notes after them.", "structure": {"cell": {"a": 10.41, "b": 16.367, "c": 9.067, "beta": 122.83}, "sites": [["Na", "4a", 0, 0.1726, 0], ["Na", "4a", 0.0625, 0.311, 0.5822], ["Sc", "4a", 0.4321, 0.1118, 0.3296], ["Sc", "4a", 0.4593, 0.3645, 0.8644], ["H", "4a", 0.2472, 0.0615, 0.9674], ["H", "4a", 0.2437, 0.384, 0.1572], ["H", "4a", 0.3259, 0.4915, 0.4528], ["H", "4a", 0.3732, 0.0783, 0.7653], ["P", "4a", 0.1182, 0.0018, 0.7166], ["P", "4a", 0.139, 0.4838, 0.6911], ["P", "4a", 0.2646, 0.2749, 0.0404], ["P", "4a", 0.3352, 0.1904, 0.6165], ["O", "4a", 0.0022, 0.0411, 0.5411], ["O", "4a", 0.0504, 0.0766, 0.2363], ["O", "4a", 0.0979, 0.4543, 0.0461], ["O", "4a", 0.0972, 0.2939, 0.9], ["O", "4a", 0.1462, 0.0663, 0.8612], ["O", "4a", 0.1656, 0.1915, 0.5489], ["O", "4a", 0.2292, 0.4646, 0.3658], ["O", "4a", 0.2449, 0.4163, 0.702], ["O", "4a", 0.2724, 0.0144, 0.2377], ["O", "4a", 0.2815, 0.1898, 0.1179], ["O", "4a", 0.3154, 0.6626, 0.6978], ["O", "4a", 0.3676, 0.2859, 0.9711], ["O", "4a", 0.362, 0.1594, 0.478], ["O", "4a", 0.4089, 0.2739, 0.68], ["O", "4a", 0.4204, 0.1328, 0.7847], ["O", "4a", 0.4959, 0.0559, 0.1678]], "relaxed_in": "r²SCAN", "starting_structure": "a measured one from the Crystallography Open Database", "slab": {"atoms": 168, "thickness_A": 16.7, "surface_cell": {"a": 10.41, "b": 11.18, "gamma": 88.5}}}, "values": {"mean_surface_energy_J_per_m2": null, "ionisation_energy_eV": null, "electron_affinity_eV": null}, "ground_state": {"method": "r²SCAN", "program": "dft", "energy_above_hull_meV_per_atom": 0, "magnetic_order": "none"}, "notes_on_the_results": {"notes": ["As cut, the slab has an electric field inside, from a polar cut or from charge that passes between its sides, and it wasn't relaxed. Another termination of this face needn't have one. Such a field tilts a slab's levels, and makes its energy depend on its thickness. So its figures are unreliable, and none is given as a value.", "The cut breaks 6.9 Na–O (2.35 to 3.00 Å) and 3.4 Sc–O (2.08 to 2.12 Å) bonds per nm², besides 3.4 H···O (1.73 to 2.22 Å) hydrogen bonds, for the two new faces together."], "on_the_method": {"known_error": "None applies, since it gives no value."}}, "run_times": {"this_property": ["The learned potential PET-OMat, first guess at the structure, which DFT may not use (56 atoms): 75 s on 4 vCPUs (AMD EPYC).", "The learned potential PET-OMat, screening and relaxations of candidate slabs, 6 runs: from 7.0 min (at most 128 atoms, 1 face) to 32 min (at most 200 atoms, 7 faces) on 16 vCPUs (AMD EPYC), summing to 84 min.", "r²SCAN relaxation in a fixed cell, 2 runs (4 k-points, cell with vacuum): 71 s (168 atoms, 8 steps) and 86 s (112 atoms, 11 steps) on 16 vCPUs (AMD EPYC).", "r²SCAN single point, 26 runs: from 16 s (56 atoms, 20 k-points) to 15 min (168 atoms, 30 k-points, cell with vacuum) on 16 vCPUs, summing to 1.8 h.", "r²SCAN single point with band energies, 2 runs: 9 s (56 atoms, 16 k-points, bands at 1 k-point) and 6.7 min (168 atoms, 9 k-points, bands at 14 k-points, cell with vacuum) on 16 vCPUs.", "r²SCAN single point with band energies (56 atoms, 8 k-points, bands at 1 k-point): 36 s on 4 vCPUs (Intel Xeon).", "HSE06 single point with band energies (56 atoms, 8 k-points, bands at 2 k-points): 40 s on 16 vCPUs (AMD EPYC).", "HSE06 single point (112 atoms, 4 k-points, cell with vacuum): 6.0 min on 16 vCPUs (Intel Xeon).", "Together these used 56 vCPU-hours.", "These runs were for 8 cuts of its faces together."]}}